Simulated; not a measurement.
{"formula": "MoCrMn", "space_group": "Imma", "property": "magnetocrystalline anisotropy and orbital moments", "method": {"name": "r²SCAN with spin–orbit coupling, in the projected form, by second variation, summed by tetrahedra, without the spins' canting", "program": "dft", "known_error": "On 20 ferromagnetic metals in our tests, given their measured structures and orders, it had the measured easy direction for 16 and the anisotropy constant within a factor of two for 10, but another order can reverse its sign. r²SCAN has no unique form for spins that can tilt. On 60 random magnets with small cells, in the DFT code but with smearing, older PAW data and coarser k-meshes, the spin–orbit part in its multicollinear form, which we trust less, differed from the projected form's by a median of 21%, and had the other sign for 6."}, "notes": ["In the calculated order, spins are parallel out to 2.36 Å, and opposed in all of the Cr–Mn pairs at 2.39 Å and in none of the Mn–Mn pairs at 2.46 Å. The real crystal's pattern can be another.", "The anisotropy field is 2K/M, the magnetic hardness is √(K/μ₀M²), and the bound on the energy product is for a coercivity as large as that field.", "The anisotropy is for 0 K, and includes the dipolar energy. We haven't tested the orbital moments against measurements.", "The remaining notes are on the crystal's structure and ground state.", "r²SCAN puts the magnetic metals Cr, Fe and Co too low in energy beside many of their compounds, so one that has been made can seem unstable, most of all where that element is among its competing phases.", "r²SCAN can give a metal moments that are too large, or that the real one lacks, and can choose the wrong order."], "caution": "The crystal's structure or ground state is in some doubt; see the notes after the results.", "values": {"anisotropy_constant_MJ_per_m3": 2.13, "anisotropy_energy_meV_per_magnetic_atom": 0.26, "easy_axis": "a", "hard_axis": "b", "direction_is_clear_of_the_k_point_error": true, "anisotropy_field_T": 11, "magnetic_hardness_parameter": 3.45, "bound_on_the_energy_product_kJ_per_m3": 45, "spin_magnetisation_T": 0.48, "orbital_moments_μB": {"spins along a": {"Mo": 0.018, "Cr": -0.016, "Mn": 0.02}, "spins along c": {"Mo": 0.009, "Cr": -0.015, "Mn": 0.02}}}, "structure": {"cell": {"a": 4.721, "b": 4.929, "c": 6.713}, "sites": [["Mo", "4e", 0, 0.25, 0.626], ["Cr", "4c", 0.25, 0.25, 0.25], ["Mn", "4a", 0, 0, 0]], "relaxed_in": "r²SCAN", "starting_structure": "a calculated one from the Alexandria database"}, "ground_state": {"method": "r²SCAN", "program": "dft", "energy_above_hull_meV_per_atom": 226, "magnetic_order": "ferrimagnetic", "kind_of_order_is_decided_in_this_method": false}, "notes_on_the_results": {"notes": ["Spin–orbit coupling is added to the collinear state by second variation. In r²SCAN the spin moments within atomic spheres are Mo 0.13, Cr −0.79, Mn 2.27 μB. The magnetic atoms are taken to be those of Cr and Mn.", "The easiest direction is a. Spins along c cost 0.260 meV per magnetic atom more, and along b, the hardest, 0.438. The barrier between the first two is K = 2.13 MJ/m³, to within about 0.10 from the k-points and how they are summed.", "In meV per magnetic atom, the energy along c less that along a is made of +0.235 from spin–orbit coupling in second variation with smearing, +0.013 from removing the smearing and +0.012 from the dipolar fields between the atoms (without a sample's shape). Half the change in each element's spin–orbit energy is Mo +0.128, Cr +0.018, Mn +0.090. That splits what two elements cause together equally between them, and would add up to the first part if second order were exact.", "Orbital moments are means over a site's atoms, projected on orthogonalised (Löwdin) atomic orbitals, in second variation, and positive where parallel to the atom's spin.", "The dipolar part is summed over the spin density of the run without spin–orbit coupling. It leaves out each atom's field on itself, taking an atom to be all the points that lie nearest to it. With touching spheres as the atoms, it would be +0.013 meV per magnetic atom, in place of +0.012.", "In its projected form, r²SCAN sees the spin density only along the direction that is being tested, so a tilt of the spins away from that direction has no exchange field. Symmetry lets the spins cant when they lie along some of these directions. The projected form leaves out the energy of that canting, which can exceed the whole anisotropy, and reverse its sign.", "The finest k-mesh has 4,096 points. The directions' energies are summed on it by tetrahedra, which have no smearing but converge more slowly with the k-mesh. The density, the spin and orbital moments and the elements' shares have a Gaussian smearing of 0.1 eV. The PAW data and the cutoff, of 528 eV, are the defaults of the DFT code.", "The remaining notes are on the crystal's structure and ground state.", "The magnetic order is undecided, since the lowest states are too close to rank with confidence."]}, "run_times": {"this_property": ["r²SCAN single point (6 atoms, 8×8×8 k-mesh, spin-polarised): 38 s on 4 vCPUs (Intel Xeon).", "NumPy and SciPy, dipolar sum over the spin density: 4 s on 4 vCPUs (Intel Xeon).", "r²SCAN single point with force-theorem magnetic anisotropy, continued from the converged state (6 atoms, 8×8×8 k-mesh, 16×16×16 k-mesh for the non-self-consistent bands, spin-polarised): 5.4 min on 4 vCPUs (Intel Xeon).", "Together these used 24 vCPU-minutes."]}}